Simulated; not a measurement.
{"formula": "C22H28I2N4Ni", "space_group": "P-1", "property": "effective masses", "method": {"name": "r²SCAN+rVV10 without spin–orbit coupling or phonons, as the bare bands' conductivity masses, averaged over each edge's carriers at 300 K", "program": "The DFT code and BoltzTraP2 26.3.1"}, "notes": ["A carrier's mass is the harmonic mean over directions.", "The distance to the next band is the least at one k-point, among the states within 0.1 eV of the edge.", "A density-of-states mass gives the effective density of states at 300 K, and can lie under the conductivity mass where a band isn't parabolic.", "Spin–orbit coupling on its heavy atoms can change the masses markedly.", "Values are capped at 50 mₑ. A heavier mass is only rough, and the interpolation's noise can make it far too light.", "Coordinates of k are in the reciprocal axes of the conventional cell.", "The remaining notes are on the crystal's structure and ground state.", "In a crystal of molecules, the gap in r²SCAN+rVV10 was typically 35 to 45% narrower than by G₀W₀ in our tests."], "caution": "Some of these results are doubtful; see the notes after them.", "structure": {"cell": {"a": 8.06, "b": 8.732, "c": 9.794, "alpha": 111.12, "beta": 110.77, "gamma": 96.21}, "sites": [["N", "2i", 0.0428, 0.1741, 0.3282], ["N", "2i", 0.2107, 0.8161, 0.8432], ["H", "2i", 0.1189, 0.3042, 0.6663], ["H", "2i", 0.1045, 0.5682, 0.2415], ["H", "2i", 0.1957, 0.0313, 0.4289], ["H", "2i", 0.1953, 0.6303, 0.006], ["H", "2i", 0.2692, 0.0996, 0.3038], ["H", "2i", 0.3135, 0.2492, 0.5009], ["H", "2i", 0.3423, 0.9429, 0.0903], ["H", "2i", 0.3664, 0.5773, 0.9387], ["H", "2i", 0.3874, 0.5502, 0.432], ["H", "2i", 0.3891, 0.2207, 0.7785], ["H", "2i", 0.4653, 0.6644, 0.7274], ["H", "2i", 0.4875, 0.8719, 0.9955], ["H", "2i", 0.4707, 0.6064, 0.2192], ["H", "2i", 0.4318, 0.8102, 0.285], ["Ni", "1a", 0, 0, 0], ["C", "2i", 0.0059, 0.6878, 0.4187], ["C", "2i", 0.0489, 0.7483, 0.5823], ["C", "2i", 0.0565, 0.8703, 0.8311], ["C", "2i", 0.1322, 0.6173, 0.3682], ["C", "2i", 0.2121, 0.7407, 0.6924], ["C", "2i", 0.2155, 0.136, 0.395], ["C", "2i", 0.2942, 0.6078, 0.4778], ["C", "2i", 0.3382, 0.6698, 0.6424], ["C", "2i", 0.3368, 0.6778, 0.0255], ["C", "2i", 0.353, 0.8362, 0.9949], ["C", "2i", 0.4706, 0.7208, 0.1978], ["I", "2i", 0.1597, 0.2591, -0.0006]], "relaxed_in": "r²SCAN+rVV10", "starting_structure": "a measured one from the Crystallography Open Database"}, "values": {"electron_mass_mₑ": 47, "electron_masses_by_direction_mₑ": {"at 20° from [110]": 22, "at 5° from [1−1−1]": "over 50", "at 12° from [101]": "over 50"}, "electron_density_of_states_mass_mₑ": 14, "effective_density_of_conduction_states_at_300_K_per_cm3": 1.4e+21, "conduction_bottom_at": "zone-boundary point k = (0, 0, 0.5)", "distance_to_the_next_conduction_band_eV": 0.71, "hole_mass_mₑ": "over 50", "hole_masses_by_direction_mₑ": {"at 10° from b": "over 50", "at 22° from the normal to the bc plane": "over 50", "at 17° from [1−1−1]": "over 50"}, "hole_density_of_states_mass_mₑ": 17, "effective_density_of_valence_states_at_300_K_per_cm3": 1.8e+21, "valence_top_at": "zone-boundary point k = (0, 0.5, 0)", "distance_to_the_next_valence_band_eV": 0.05}, "ground_state": {"method": "r²SCAN+rVV10", "program": "dft", "energy_above_hull_meV_per_atom": 143, "magnetic_order": "none"}, "notes_on_the_results": {"notes": ["Electrons, whose edge lies at the zone-boundary point k = (0, 0, 0.5): 21.6 mₑ at 20° from [110], 82 at 5° from [1−1−1] and 210 at 12° from [101], with a harmonic mean of 47.5. Their density-of-states mass, with all bands and valleys, is 14.3 mₑ. At the edge's own wavevector, the next band lies 0.76 eV higher. Among the states within 0.1 eV of the edge, that vertical distance falls to about 0.71 eV.", "Holes, whose edge lies at the zone-boundary point k = (0, 0.5, 0): 56 mₑ at 10° from b, 170 at 22° from the normal to the bc plane and 530 at 17° from [1−1−1], with a harmonic mean of 120. Their density-of-states mass, with all bands and valleys, is 17.2 mₑ. At the edge's own wavevector, the next band lies 0.08 eV lower. Among the states within 0.1 eV of the edge, that vertical distance falls to about 0.05 eV.", "HSE06 puts the conduction bottom at Γ, so the electrons' masses may differ from these.", "HSE06 puts the valence top at zone-boundary point k = (0.5, 0.5, −0.5), so the holes' masses may differ from these.", "The gap of these bands, 2.22 eV, is well under HSE06's with spin–orbit coupling, 3.80, so their edges may be other states than the real ones, or have other shapes.", "The remaining notes are on the crystal's structure and ground state.", "Its volume ends 6% smaller than in the measured structure from which it began. The calculation leaves out thermal and zero-point expansion."], "on_the_method": {"known_error": "We have no test on crystals of molecules or on bands as narrow as its electrons' and holes', whose masses depend strongly on the functional, and whose real carriers often hop as small polarons."}}, "run_times": {"this_property": ["r²SCAN+rVV10 single point with band energies, 4 runs (57 atoms, 3×3×3 k-mesh): from 12 s (bands at 51 k-points) to 46 s (bands at 320 k-points) on 16 vCPUs (AMD EPYC), summing to 1.9 min.", "BoltzTraP2, band interpolation and Boltzmann transport (57 atoms, 3 bands, 58 irreducible k-points): 3 s on 4 vCPUs (AMD EPYC).", "Together these used 30 vCPU-minutes."]}}